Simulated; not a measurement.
{"formula": "ScAu2Al", "space_group": "P6_3/mmc", "property": "Mössbauer parameters", "of": {"nucleus": "197Au"}, "method": {"name": "r²SCAN", "program": "dft", "known_error": "Those of linear gold(I) were 11 to 38% too small, and those of square-planar gold(III) up to 1.9 mm/s off, most of all where the measured one is near zero."}, "notes": ["Spin–orbit coupling is left out, which can move the gradients at and beside Au. In our tests it moved some heavy elements' by next to nothing, and Bi's in Bi₂Se₃ by over half.", "The line was fitted to shifts from −1.47 to +2.45 mm/s, so one outside that range may be further off."], "structure": {"cell": {"a": 4.421, "c": 8.645}, "sites": [["Sc", "2c", "1/3", "2/3", 0.25], ["Au", "4f", "1/3", "2/3", 0.5862], ["Al", "2a", 0, 0, 0]], "relaxed_in": "r²SCAN", "starting_structure": "a calculated one from the Open Quantum Materials Database"}, "values": {"sites": {"Au": {"isomer_shift_mm_per_s": null, "quadrupole_splitting_mm_per_s": -0.08, "Vzz_1e21_V_per_m2": -0.72, "asymmetry": 0, "Vzz_axis": "along c (along its bonds to Au and Sc)"}}}, "ground_state": {"method": "r²SCAN", "program": "dft", "energy_above_hull_meV_per_atom": 9, "magnetic_order": "none"}, "notes_on_the_results": {"notes": ["The parameters are for atoms at rest. Velocities are for the γ ray of 77.3 keV. The splitting has the sign of eQVzz, for the ground level's tabulated quadrupole moment Q of +547 mb (Stone, IAEA, INDC(NDS)-0833, 2021).", "At Au the isomer shift comes out as +3.85 mm/s.", "At Au, a coarser mesh of k-points changes the quadrupole splitting by 0.01 mm/s.", "By Löwdin's projections in the DFT code, Au's d orbitals hold 9.58 electrons, and dxy + dx²−y² − (dxz + dyz)/2 − dz² is −0.02, with z along the axis of Vzz. These counts move charge from anions to cations, so they compare only between sites with like neighbours, and to about 0.03 electron. A positive imbalance makes Vzz more positive, but uneven p orbitals, which aren't counted, often outweigh it.", "The isomer shift is against a source in Pt, from the density at the nucleus by a straight line that is fitted to the measured shifts of 12 sites. It misses those by nearly a fifth of their range, so the shift isn't given as a value."]}, "run_times": {"this_property": ["r²SCAN single point with electric field gradients (8 atoms, 3,610 k-points): 1.7 min on 4 vCPUs (Intel Xeon).", "r²SCAN single point with electric field gradients on a coarser k-mesh as a check (8 atoms, 1,800 k-points): 28 s on 4 vCPUs (Intel Xeon).", "r²SCAN single point (8 atoms, 726 k-points): 14 s on 4 vCPUs (AMD EPYC).", "Together these used 9.6 vCPU-minutes."]}}